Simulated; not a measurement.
{"material": "amorphous Al₅₁Si₂₁Li₁₆Zn₁₂ oxide", "family": "silicate glasses and oxynitrides", "design": {"base": "Al", "second": "Si", "second_percent": 21, "third": "Li", "third_percent": 16, "fourth": "Zn", "fourth_percent": 12, "nitrogen": 0}, "nominal_atomic_percent": {"Al": 21.38, "Li": 6.71, "O": 58.07, "Si": 8.81, "Zn": 5.03}, "method": "The learned potential PET-MAD-S 1.6 cooled 6 melts of about 100 atoms (starting temperature 4000 to 4400 K) at 110 to 120 K/ps, with its pressure corrected to DFT's, to 45% of their starting temperature, and then to 300 K in a few ps. r²SCAN+rVV10 then relaxed each glass's atoms and volume at 0 K. Springs kept the hot anions from pairing. So fast a quench leaves more disorder than a real glass has, and the composition may really crystallise or unmix. VASP then calculated the cells in r²SCAN+rVV10 at one k-point, without spin. A cell counts as relaxed if no force is over 0.15 eV/Å. A learned potential proposes how the ions follow a strain or a field, and directions in which it slides are pinned. That can leave one cell's modulus a fifth too high. The moduli are Voigt's averages, an upper bound. Neighbours are counted within 1.32 times the cation's usual distance to its three nearest anions, and their means are over the cations. The mean bond length averages each kind of bond's median. The formation energy is from the elements' crystals and molecules, whose runs had their own cutoff and k-meshes, with no correction. The electrons' responses are plain r²SCAN's. The spectrum is of independent electrons on a finer mesh, with the empty bands raised by HSE06's shift. Tauc's line is fitted where α is 30,000 to 200,000 per cm, and no gap is given where it ends well below the cells' lowest transitions. The index is at 633 nm, from ε∞ in a finite field, with that spectrum's dispersion.", "check_against_measurements": {"summary": "Against measurements on dense films and bulk glasses of oxides and oxynitrides, this method's mean error, and its root-mean-square error in a change, were: density 1% low and 5% (45 cases); Young's modulus 18% low and 21% (29 cases); index 1% high and 3% (34 cases); dielectric constant κ 3% low and 37% (76 cases); Tauc gap 13% low and 23% (31 cases, and 1 with no value). Over amorphous materials of all sorts, they were 1% high and 2% for 50 bond lengths, and 1% high and 13% for 53 coordination numbers. No formation energy or thermal conductivity was compared.", "properties": {"density": {"bar": "met", "least_change_taken_as_resolved": "12%"}, "Young's modulus": {"bar": "missed, with an error in a change of 21% (23% among films), against a bar of 11% and 64% for predicting no change", "least_change_taken_as_resolved": "26%"}, "refractive index": {"bar": "missed, with an error in a change of 4.1% among films, against a bar of 3.5% and 19% for predicting no change", "least_change_taken_as_resolved": "7%"}, "dielectric constant κ": {"bar": "missed, with an error in a change of 37% (45% among films), against a bar of 15% and 90% for predicting no change", "least_change_taken_as_resolved": "57%"}, "Tauc gap": {"bar": "missed, with an error in a change of 23%, against a bar of 9% and 39% for predicting no change", "least_change_taken_as_resolved": "26%"}, "mean bond length": {"bar": "missed, with an error in a change of 2.7% among films, against a bar of 2% and 22% for predicting no change", "least_change_taken_as_resolved": "4%"}, "mean coordination number": {"bar": "missed, with an error in a change of 13% (15% among films), against a bar of 10% and 69% for predicting no change", "least_change_taken_as_resolved": "17%"}}}, "density_g_per_cm3": {"mean": 3.006, "standard_error": 0.018, "cells": 6}, "youngs_modulus_gpa": {"mean": 104.331, "standard_error": 4.278, "cells": 6}, "refractive_index": {"mean": 1.628, "standard_error": 0.006, "cells": 4}, "static_dielectric_constant": {"mean": 7.378, "standard_error": 0.075, "cells": 4}, "tauc_gap_ev": {"mean": 4.982, "standard_error": 0.035, "cells": 4}, "mean_coordination": {"mean": 4.171, "standard_error": 0.042, "cells": 6}, "mean_bond_length_angstrom": {"mean": 1.815, "standard_error": 0.003, "cells": 6}, "formation_energy_ev_per_atom": {"mean": -2.902, "standard_error": 0.005, "cells": 6}, "reuss_lower_bound_on_youngs_modulus_gpa": 97.3, "neighbours": {"Al": {"O": {"number": 4.242, "median_distance_angstrom": 1.78}}, "Li": {"O": {"number": 3.95, "median_distance_angstrom": 2.027}}, "O": {"Al": {"number": 1.56, "median_distance_angstrom": 1.78}, "Li": {"number": 0.454, "median_distance_angstrom": 2.027}, "Si": {"number": 0.609, "median_distance_angstrom": 1.626}, "Zn": {"number": 0.385, "median_distance_angstrom": 2.008}}, "Si": {"O": {"number": 4.0, "median_distance_angstrom": 1.626}}, "Zn": {"O": {"number": 4.467, "median_distance_angstrom": 2.008}}}, "spectrum": {"note": "Near and below the gap it includes the defect states that so fast a quench leaves.", "photon_energy_ev": [4.0, 4.5, 5.0, 5.5, 6.0, 6.5, 7.0, 7.5, 8.0], "epsilon_2": [0.0, 0.0, 0.006, 0.024, 0.123, 0.293, 0.429, 0.582, 0.767]}, "notes_on_the_results": {"remarks": ["HSE06's highest filled and lowest empty levels at Γ, which may be a defect's, lie 5.17, 4.82, 5.11, 5.31 eV apart in the cells. It puts the six levels on each side of the gap 1.23 eV further apart, on average, than r²SCAN does.", "Tauc's line is fitted to the cells' mean r²SCAN spectrum of independent electrons, raised by that much, where α is 30,000 to 200,000 cm⁻¹. α first reaches 10,000 cm⁻¹ at 5.70 eV and 100,000 cm⁻¹ at 7.25 eV.", "The cells' own indices are 1.644, 1.631, 1.621, 1.616, and those cells' mean density is 2.992 g/cm³."]}, "run_times": ["melt and quench on the learned potential PET-MAD-S 1.6 (with VASP's single points, to correct its pressure), 6 runs (97 to 101 atoms): 9,764 to 11,131 s each on 4 vCPUs (AMD EPYC).", "r²SCAN+rVV10 relaxation in VASP, 6 runs (97 to 101 atoms): 378 to 949 s each on 16 vCPUs (AMD EPYC, Intel Xeon).", "r²SCAN response to a field in VASP, 4 runs (97 to 101 atoms): 651 to 940 s each on 16 vCPUs (AMD EPYC, Intel Xeon).", "r²SCAN+rVV10 force constants in VASP, 4 runs (97 to 101 atoms): 861 to 1,508 s each on 16 vCPUs (AMD EPYC).", "r²SCAN+rVV10 elastic constants in VASP, 6 runs (97 to 101 atoms): 1,236 to 2,686 s each on 16 vCPUs (AMD EPYC).", "HSE06 levels in VASP, 4 runs (97 to 101 atoms): 100 to 163 s each on 16 vCPUs (AMD EPYC).", "r²SCAN optical spectrum in VASP, 4 runs (97 to 101 atoms): 306 to 651 s each on 16 vCPUs (AMD EPYC, Intel Xeon)."]}